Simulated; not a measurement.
{"formula": "Sc8O2N", "space_group": "P-3m1", "property": "plasma frequency and Fermi velocity", "method": {"name": "r²SCAN", "program": "The DFT code and BoltzTraP2 26.3.1", "known_error": "In our tests on 28 metals, its plasma frequencies missed the measured ones by 13% in the median and were mostly too high, most of all in the magnets Fe and FeSn, at 1.7 and 2.6 times the measured."}, "notes": ["BoltzTraP2 interpolated the bands from 173 irreducible k-points. The sums over the Fermi surface are at 300 K, without spin–orbit coupling. The plasma frequency is Drude's, unscreened. All electrons are taken to have one mean free path λ, which isn't calculated. Correlations that make electrons heavier are left out.", "These are the figures of the magnetic order that is given, and can change much with that order."], "caution": "The crystal's structure or ground state is in some doubt; see the notes after the results.", "structure": {"cell": {"a": 6.661, "c": 5.47}, "sites": [["Sc", "2d", "1/3", "2/3", 0.2941], ["Sc", "6i", 0.1618, 0.8382, 0.7746], ["O", "2d", "1/3", "2/3", 0.6689], ["N", "1a", 0, 0, 0]], "relaxed_in": "r²SCAN", "starting_structure": "a calculated one from the Alexandria database"}, "values": {"plasma_frequency_eV": 1.1, "rms_fermi_velocity_1e5_m_per_s": 1.49, "resistivity_times_mean_free_path_1e-16_ohm_m2": 66.3, "lowest_plasma_frequency_eV": 0.86, "highest_plasma_frequency_eV": 1.47, "resistivity_times_mean_free_path_along_best_axis_1e-16_ohm_m2": 39.1, "resistivity_times_mean_free_path_along_worst_axis_1e-16_ohm_m2": 101}, "ground_state": {"method": "r²SCAN", "program": "dft", "energy_above_hull_meV_per_atom": 109, "magnetic_order": "antiferromagnetic", "kind_of_order_is_decided_in_this_method": false}, "notes_on_the_results": {"notes": ["The plasma frequency is 0.86 eV in the ab plane and 1.47 along c, with a root mean square of 1.10. On their own k-mesh, these sums have 0.40 states per eV and atom at the Fermi level.", "The resistivity times λ is 101 × 10⁻¹⁶ Ω m² in the ab plane and 39.1 along c, with a harmonic mean of 66.3.", "The remaining notes are on the crystal's structure and ground state.", "The magnetic order is undecided, since the lowest states are too close to rank with confidence. Only some starts reach its moments, and DFT often gives such a metal moments that the real one lacks, so this one's may not be real."]}, "run_times": {"this_property": ["r²SCAN single point with band energies, 5 runs (22 atoms, 288 k-points, spin-polarised): from 44 s (bands at 31 k-points) to 2.3 min (bands at 320 k-points) on 16 vCPUs (AMD EPYC), summing to 7.6 min.", "BoltzTraP2, band interpolation and Boltzmann transport, 3 runs (22 atoms, 20 bands): from 4 s (31 irreducible k-points) to 5 s (173 irreducible k-points) on 4 vCPUs (AMD EPYC), summing to 13 s.", "Together these used 2.0 vCPU-hours."]}}